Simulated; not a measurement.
{"formula": "Bi5Nb3O15", "space_group": "Pnc2", "property": "surface energy and band edges", "of": {"face": "(1 0 0)", "terminations": ["half a plane of Bi, with O at 0.75 Å beneath it as cut", "half a plane of Bi, with 2 O at 1.48 Å beneath it as cut"]}, "method": {"name": "r²SCAN+rVV10 on a slab, with HSE06 for the band edges that are marked so", "program": "dft", "known_error": "In our tests on ten faces, ionisation energies were on average 0.4 eV off in HSE06 and 0.8 in r²SCAN, and up to 1.1 and 1.7 too low (MgO), and seven faces' affinities 0.3 and 0.4 eV off on average, and up to 0.9 and 1.2; the surface energy is untested."}, "notes": ["Layers, chains or molecules can stay where the learned potential left them, with forces under the limit, so the outer atoms' moves are unsure.", "The cut leaves half of one plane on each side, and a face that ends in a whole plane can have very different values.", "The slab's two sides differ, so its energy and stress are their means, and any pair of numbers is in the order of the terminations.", "The slab is bare and stoichiometric. A learned potential (PET-OMat) chose its cut and starting positions, from which r²SCAN+rVV10 relaxed it, with its middle held. A reconstruction may have been missed.", "The remaining notes are on the crystal's structure and ground state.", "The gap in r²SCAN+rVV10 is typically 20 to 30% too narrow, by our tests."], "caution": "Some of these results are doubtful; see the notes after them.", "values": {"mean_surface_energy_J_per_m2": null, "ionisation_energy_eV": [5.54, 4.91], "electron_affinity_eV": [3.82, 3.2], "ionisation_energy_hse06_eV": [6.04, 5.44], "electron_affinity_hse06_eV": [3.49, 2.89], "mean_tensile_surface_stress_averaged_over_directions_N_per_m": 1.2, "outer_atoms_move_out_from_slab_middle_A": [{"Bi": -0.47}, {"Bi": -0.36}]}, "structure": {"cell": {"a": 21.428, "b": 5.459, "c": 5.53}, "sites": [["Bi", "2a", 0, 0, 0], ["Bi", "4c", 0.257, 0.0097, 0.0581], ["Bi", "4c", 0.3765, 0.5206, 0.0155], ["Nb", "2b", 0.5, 0, 0.0751], ["Nb", "4c", 0.1093, 0.0004, 0.5808], ["O", "2a", 0, 0, 0.6177], ["O", "4c", 0.0904, 0.771, 0.8681], ["O", "4c", 0.0885, 0.2445, 0.853], ["O", "4c", 0.1919, 0.0082, 0.5864], ["O", "4c", 0.3063, 0.7496, 0.3251], ["O", "4c", 0.3084, 0.2444, 0.3134], ["O", "4c", 0.4117, 0.5922, 0.6356], ["O", "4c", 0.4804, 0.2458, 0.3635]], "relaxed_in": "r²SCAN+rVV10", "starting_structure": "a calculated one from the Materials Project", "slab": {"atoms": 184, "thickness_A": 42.9, "surface_cell": {"a": 5.53, "b": 10.92, "gamma": 90.0}}}, "ground_state": {"method": "r²SCAN+rVV10", "program": "dft", "energy_above_hull_meV_per_atom": 14, "magnetic_order": "none"}, "notes_on_the_results": {"notes": ["Relaxed in a learned potential, the crystal would itself distort in this face's cell. That may have lowered the surface energy by up to 0.11 J/m², so it isn't given as a value. The slab's free planes may have distorted too, so its other values are less sure.", "The surface energy isn't converged with thickness: a thinner slab gives 0.9 J/m².", "The surface stress isn't converged with thickness: a thinner slab gives 0.1 N/m.", "The cut breaks 19.9 Bi–O (2.22 to 2.67 Å) bonds per nm², besides 3.3 Bi–O (2.79 Å) contacts, for the two new faces together.", "The values leave out spin–orbit coupling, which takes the crystal's gap from 1.72 to 1.81 eV, and can move both band edges."]}, "run_times": {"this_property": ["The learned potential PET-OMat, first guess at the structure, which DFT may not use (46 atoms): 10 s on 4 vCPUs (AMD EPYC).", "The learned potential PET-OMat, screening and relaxations of candidate slabs, 6 runs: from 11 s (at most 128 atoms) to 16 min (at most 200 atoms, 10 faces) on 16 vCPUs, summing to 38 min.", "r²SCAN+rVV10 single point, 19 runs: from 16 s (46 atoms, 20 k-points) to 11 min (138 atoms, 30 k-points, cell with vacuum) on 16 vCPUs (AMD EPYC), summing to 53 min.", "r²SCAN+rVV10 single point, 2 runs (276 atoms, 21 k-points, cell with vacuum): 28 to 32 min each on 32 vCPUs (Intel Xeon).", "r²SCAN+rVV10 relaxation in a fixed cell, 4 runs (cell with vacuum): from 63 s (92 atoms, 3 k-points, 9 steps) to 6.3 min (184 atoms, 6 k-points, 12 steps) on 16 vCPUs, summing to 12 min.", "r²SCAN+rVV10 single point with band energies, 4 runs: from 14 s (46 atoms, 18 k-points, bands at 1 k-point) to 7.4 min (184 atoms, 8 k-points, bands at 22 k-points, cell with vacuum) on 16 vCPUs (AMD EPYC), summing to 11 min.", "HSE06 single point with band energies (46 atoms, 18 k-points, bands at 2 k-points): 99 s on 32 vCPUs (Intel Xeon).", "HSE06 single point (92 atoms, 6 k-points, cell with vacuum): 42 min on 32 vCPUs (AMD EPYC).", "HSE06 single point (92 atoms, 3 k-points, cell with vacuum): 71 min on 16 vCPUs (AMD EPYC).", "Together these used 105 vCPU-hours.", "These runs were for 6 cuts of its faces together."]}}